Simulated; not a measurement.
{"formula": "Zr4MnIr3", "space_group": "I4/mmm", "property": "relaxed structure and formation energy", "method": {"name": "r²SCAN", "program": "dft", "known_error": "On magnetic metals in our tests, it missed measured formation enthalpies by 0.08 eV per atom and volumes by 2% on average. Its competing phases and elements may have used any of our builds. Put on one zero, their energies agreed within 0.13 meV per atom in nine of ten, but about one magnetic run in fifty ended in another state."}, "notes": ["A learned potential took the relaxation's first steps, and DFT finished it. No distortion of lower symmetry was looked for, except any that an order of spins or orbitals brings, so the crystal may be unstable against one.", "The values with spin–orbit coupling rest on a further run, with no atom moved and the spins started along c. All the others leave it out.", "The hull is built from a list of measured and predicted phases of these elements, in the same method. Most of those were relaxed by a learned potential and then loosely by DFT, which in a few left the potential's cell as it was.", "In our tests the cohesive energies of 22 transition metals missed by 0.4 eV per atom on average, and a compound carries its elements' errors in proportion.", "The states at the Fermi level are averaged over about 0.1 eV.", "A label such as Ir1 counts that element's sites, in the structure's order.", "The formation energy is relative to ω-Zr (lower in r²SCAN than its usual form), antiferromagnetic δ-Mn (lower in r²SCAN than its usual form) and fcc Ir.", "Our list of phases has no other structure of this formula, so none was compared.", "r²SCAN can give a metal moments that are too large, or that the real one lacks, and can choose the wrong order."], "structure": {"cell": {"a": 4.694, "c": 13.118}, "sites": [["Zr", "8g", 0, 0.5, 0.1256], ["Mn", "2a", 0, 0, 0], ["Ir", "2b", 0, 0, 0.5], ["Ir", "4e", 0, 0, 0.2339]], "relaxed_in": "r²SCAN", "before_relaxation": {"source": "a calculated one from the Alexandria database", "space_group": "I4/mmm", "cell": {"a": 4.583, "c": 13.511}, "sites": [["Zr", "8g", 0, 0.5, 0.1227], ["Mn", "2a", 0, 0, 0], ["Ir", "2b", 0, 0, 0.5], ["Ir", "4e", 0, 0, 0.2414]]}}, "values": {"formation_energy_eV_per_atom": -0.682, "energy_above_hull_meV_per_atom": 114, "cohesive_energy_eV_per_atom": 6.6, "band_gap_eV": 0.0, "states_at_fermi_level_per_eV_per_atom": 0.85, "unenhanced_sommerfeld_coefficient_mJ_per_K2_per_mol_of_atoms": 2.0, "density_g_per_cm3": 11.45, "volume_Å3_per_atom": 18.07, "magnetic_order": "ferromagnetic", "kind_of_order_is_decided_in_this_method": true, "net_moment_μB_per_formula_unit": 3.14, "formation_energy_with_spin_orbit_eV_per_atom": -0.678, "band_gap_with_spin_orbit_eV": 0.0, "states_at_fermi_level_with_spin_orbit_per_eV_per_atom": 0.85, "dimensions_of_bonding": 3, "is_polar": false, "nearest_neighbours_Å": {"Zr–Ir": 2.74, "Zr–Mn": 2.87}, "neighbours": {"Zr": "6 Ir (2 at 2.74, 2 at 2.87 and 2 at 2.98 Å), 2 Mn at 2.87 Å and 6 Zr (1 at 3.26, 1 at 3.30 and 4 at 3.32 Å)", "Mn": "8 Zr at 2.87 Å and 6 Ir (2 at 3.07 and 4 at 3.32 Å)", "Ir1": "8 Zr at 2.87 Å and 4 Mn at 3.32 Å", "Ir2": "8 Zr (4 at 2.74 and 4 at 2.98 Å) and 1 Mn at 3.07 Å"}, "shortest_distances_of_other_pairs_Å": {"Ir–Ir": 3.35}, "lowest_mixture_of_other_formulas": [{"formula": "ZrIr", "space_group": "Cmcm", "share_of_atoms": 0.417, "formation_energy_eV_per_atom": -0.972, "structure_is_from": "the Materials Project"}, {"formula": "Zr5Ir3", "space_group": "P6_122", "share_of_atoms": 0.333, "formation_energy_eV_per_atom": -0.825, "structure_is_from": "the Materials Project"}, {"formula": "Zr2Mn3Ir", "space_group": "R-3m", "share_of_atoms": 0.25, "formation_energy_eV_per_atom": -0.467, "structure_is_from": "Alexandria"}], "energy_above_that_mixture_meV_per_atom": 114}, "run_times": {"relaxation_and_ground_state": ["The learned potential PET-OMat, first guess at the structure, which DFT may not use (8 atoms): 14 s on 4 vCPUs (AMD EPYC).", "r²SCAN single point, 7 runs (spin-polarised): from 13 s (8 atoms, 75 k-points) to 50 s (8 atoms, 800 k-points) on 4 vCPUs, summing to 3.1 min.", "r²SCAN single point, 5 runs (spin-polarised): from 12 s (16 atoms, 144 k-points, light settings) to 43 s (16 atoms, 375 k-points) on 16 vCPUs, summing to 2.4 min.", "r²SCAN relaxation, 5 runs (spin-polarised): from 16 s (8 atoms, 256 k-points, 9 steps) to 73 s (16 atoms, 144 k-points, 9 steps) on 16 vCPUs (AMD EPYC), summing to 3.1 min.", "r²SCAN single point with band energies (8 atoms, 784 k-points, bands at 153 k-points, spin-polarised): 31 s on 16 vCPUs (Intel Xeon).", "r²SCAN single point with density of states (8 atoms, 147 k-points, 1,176-point k-mesh for the density of states, spin-polarised): 12 s on 16 vCPUs (AMD EPYC).", "r²SCAN+SOC single point with density of states (8 atoms, 147 k-points, 1,176-point k-mesh for the density of states): 25 s on 16 vCPUs (AMD EPYC).", "Together these used 2.0 vCPU-hours."]}}